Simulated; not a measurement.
{"formula": "SrCaF4", "space_group": "R-3m", "property": "effective masses", "method": {"name": "r²SCAN without spin–orbit coupling or phonons, as the bare bands' conductivity masses, averaged over each edge's carriers at 300 K", "program": "The DFT code and BoltzTraP2 26.3.1", "known_error": "We have no test on bands as narrow as its holes', whose masses depend strongly on the functional, and whose real carriers often hop as small polarons, while in our tests the electrons' masses of 12 semiconductors were 8% off HSE06's."}, "notes": ["A carrier's mass is the harmonic mean over directions.", "The distance to the next band is the least at one k-point, among the states within 0.1 eV of the edge.", "Coordinates of k are in the reciprocal axes of the conventional cell.", "The remaining notes are on the crystal's structure and ground state.", "The gap of a halide in r²SCAN is typically 25 to 35% too narrow, by our tests."], "values": {"electron_mass_mₑ": 0.55, "electron_masses_by_direction_mₑ": {"in the ab plane": 0.55, "along c": 0.56}, "electron_density_of_states_mass_mₑ": 0.54, "effective_density_of_conduction_states_at_300_K_per_cm3": 1e+19, "conduction_bottom_at": "Γ", "distance_to_the_next_conduction_band_eV": 2.21, "hole_mass_mₑ": 3.5, "hole_masses_by_direction_mₑ": {"in the ab plane": 3.4, "along c": 3.8}, "hole_density_of_states_mass_mₑ": 9.3, "effective_density_of_valence_states_at_300_K_per_cm3": 7.1e+20, "valence_top_at": "zone-boundary point k = (0, 0.5, 1)", "distance_to_the_next_valence_band_eV": 0.06}, "structure": {"cell": {"a": 3.979, "c": 19.408}, "sites": [["Sr", "3a", 0, 0, 0], ["Ca", "3b", 0, 0, 0.5], ["F", "6c", 0, 0, 0.1292], ["F", "6c", 0, 0, 0.3794]], "relaxed_in": "r²SCAN", "starting_structure": "a calculated one from the Alexandria database"}, "ground_state": {"method": "r²SCAN", "program": "dft", "energy_above_hull_meV_per_atom": 15, "magnetic_order": "none"}, "run_times": {"this_property": ["r²SCAN single point with band energies, 5 runs (6 atoms, 108 k-points): from 6 s (bands at 41 k-points) to 13 s (bands at 320 k-points) on 4 vCPUs (AMD EPYC), summing to 47 s.", "BoltzTraP2, band interpolation and Boltzmann transport (6 atoms, 4 bands, 384 irreducible k-points): 11 s on 4 vCPUs (AMD EPYC).", "Together these used 3.9 vCPU-minutes."]}}